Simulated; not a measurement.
{"formula": "LaAg3Ti4O12", "space_group": "Im-3", "property": "magnetic moments under pressure", "method": {"name": "r²SCAN, from cells of slightly less and more volume with the shape and atoms relaxed, at 0 K", "program": "dft", "known_error": "In our tests of r²SCAN on three strongly magnetic metals, the net moment's fall with pressure was within 12% of the measured one in two of them, but three times too small in YFe₂, and in 29 crystals whose d ln m/d ln V was 1 or more, another meta-GGA found no magnetic order in half, and typically differed by a factor of two in the rest."}, "notes": ["The remaining notes are on the crystal's structure and ground state.", "Without a U, r²SCAN can turn an insulating oxide or halide with moments into a metal.", "r²SCAN can give a metal moments that are too large, or that the real one lacks, and can choose the wrong order."], "values": {"log_moment_slope_with_log_volume": 0.38, "hydrostatic_bulk_modulus_GPa": 209}, "structure": {"cell": {"a": 7.649}, "sites": [["Ag", "6b", 0, 0.5, 0.5], ["La", "2a", 0, 0, 0], ["Ti", "8c", 0.25, 0.25, 0.25], ["O", "24g", 0, 0.1962, 0.2833]], "relaxed_in": "r²SCAN", "starting_structure": "a calculated one from the Open Quantum Materials Database"}, "ground_state": {"method": "r²SCAN", "program": "dft", "energy_above_hull_meV_per_atom": 22, "magnetic_order": "ferromagnetic"}, "notes_on_the_results": {"notes": ["With 2% less and more volume (steps of 0.02 in ln V), and the shape and atoms relaxed, in the same magnetic order, the pressure changes by +4.36 and −3.98 GPa, which is a bulk modulus of 209 GPa.", "The integral of the spin density's size, which is 0.11 μB per atom, changes by −0.70% when squeezed and by +0.80% when stretched, so d ln m/d ln V is 0.38. The net moment doesn't change.", "The remaining notes are on the crystal's structure and ground state.", "The ground state's Fermi level lies about 0.4 eV below a gap of about 0.8 eV, with 2 holes between them for every 20 atoms."]}, "run_times": {"this_property": ["r²SCAN relaxation in a fixed cell, 3 runs (20 atoms, 8×8×8 k-mesh, spin-polarised): from 15 s (1 step) to 26 s (3 steps) on 16 vCPUs (AMD EPYC), summing to 61 s."]}}